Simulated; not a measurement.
{"formula": "GaAl7N8", "space_group": "Cm", "property": "a dopant's or impurity's charge states, levels and formation energy", "of": {"defect": "P on N's site", "site": ["N", "2a", 0.8052, 0, 1]}, "series": ["Guests on N's site in GaAl7N8 (Cm)", "P on N's site in different crystals"], "results": {"r²SCAN": {"method": {"name": "r²SCAN supercell at one k-point, searched from several starting structures in PBEsol, corrected for its size, and set against HSE06's band edges, with the energies of the states that are stable or nearly so from a larger supercell of 128 atoms", "program": "VASP 6.6.1 for the supercells and the alignment of the band edges, and our DFT code for the host's permittivities, gap in HSE06 and competing phases, with our own scripts for the search, the relaxations and the size correction", "known_error": "As it's run here, against 16 measured levels of s and p elements on a site (12 in Si or Ge), this method was 0.09 eV off on average, or 7% of the gap (34% at worst), where guessing mid-gap is 31% off. That passed our mark. It gave no value for 2 more. The tests of the method as it's run here weren't blind: the calculation, and our rules for which values count, were refined after results on those cases had been seen, though nothing was fitted to them. Localised holes have come out as much as 0.8 eV too deep, which for Zn in Ga₂O₃ was 108% of the measured depth. Formation energies were checked only for 8 interstitial 3d metals in Si, and were 0.43 eV (16%) from measured ones on average, and mostly too low.", "formation_energies": "They are VASP's, all lowered by 0.14 eV, which is our DFT code's difference from it on single points at a charge of 0, each with its own elements. That is because VASP's PAW files here are lighter."}, "values": {"host_band_gap_in_HSE06_eV": 5.23, "stable_charges": [6, 1, 0], "further_charges_may_be_stable": true, "transition_levels": [{"charges": "+6/+1", "above_valence_band_eV": null, "below_conduction_band_eV": null}, {"charges": "+1/0", "rests_on": "the carrier's orbital in the distorted cell without it, which avoids self-interaction", "above_valence_band_eV": 1.09, "below_conduction_band_eV": 4.14, "kind": "hole localised at the defect"}], "formation_energy_with_fermi_level_at_valence_band_top_eV": {"+6": 1.56, "+5": 2.74, "+4": 2.56, "+3": 2.56, "+2": 2.65, "+1": 2.9, "0": 3.98, "-1": 9.52}, "formation_energy_with_fermi_level_in_mid_gap_eV": 3.98, "growth_for_these_energies": {"favours_the_defect": "most", "chemical_potentials_from_elements_at_0_K_eV": {"P": -0.78, "N": -1.03}, "in_equilibrium_with": ["solid GaP from the Materials Project", "solid GaN from the Materials Project"]}, "unpaired_electrons": {"+6": 0, "+1": 1, "0": 0}}, "bader_charges": {"method": "Bader's partition of r²SCAN's density in our DFT code, on VASP's structures and spins, in units of e. They are usually much smaller than formal charges.", "by_the_cell's_charge": {"+6": {"guest": 2.04, "atom_that_it_replaces": -2.3, "nearest_neighbours": [{"element": "N", "count": 3, "mean_charge": -2.29, "in_the_perfect_crystal": -2.43}]}, "0": {"guest": -2.07, "atom_that_it_replaces": -2.3, "nearest_neighbours": [{"element": "Ga", "count": 1, "mean_charge": 1.49, "in_the_perfect_crystal": 1.65}, {"element": "Al", "count": 3, "mean_charge": 2.46, "in_the_perfect_crystal": 2.5}]}}}, "second_code": {"method": "Our DFT code repeated the stable states in r²SCAN as single points on VASP's structures and spins, with its own PAW files and its own energies of the elements. It then searched each for a lower electronic state, with the spin free and the atoms held. The structures, the band edges, any change in a larger supercell and any hydrogen-like estimate are taken from the first calculation, so those aren't checked. For a localised carrier only the closed shell at its structure was repeated, since its energy is taken from that.", "levels_above_valence_band": {"(+1/0)": {"VASP_eV": 1.09, "dft_eV": 1.08, "difference_as_percent_of_the_gap": -0.2}}, "formation_energy_from_the_elements_in_mid_gap": {"VASP_eV": 4.37, "dft_eV": 4.23, "difference_as_percent": -3.1}, "search_by_charge": {"+6": "It found no state more than 0.05 eV lower.", "0": "It found no state more than 0.05 eV lower."}}}, "HSE06": {"method": {"name": "HSE06 supercell at one k-point, with the atoms relaxed from where r²SCAN left them after a search in PBEsol, and corrected for its size, with r²SCAN's changes of energy in a larger supercell of 128 atoms", "program": "Our DFT code, after the semilocal runs in VASP 6.6.1, with our own scripts for the search, the relaxations and the size correction", "known_error": "As it's run here, against 18 measured levels of s and p elements on a site (13 in Si or Ge), this method was 0.08 eV off on average, or 9% of the gap (36% at worst), and mostly too high, where guessing mid-gap is 32% off. That passed our mark. The tests of the method as it's run here weren't blind: the calculation, and our rules for which values count, were refined after results on those cases had been seen, though nothing was fitted to them. It usually binds a localised hole less deeply than the study in r²SCAN does."}, "values": {"host_band_gap_eV": 5.23, "stable_charges": [6, 1, 0], "further_charges_may_be_stable": true, "transition_levels": [{"charges": "+6/+1", "above_valence_band_eV": 0.32, "below_conduction_band_eV": 4.91}, {"charges": "+1/0", "above_valence_band_eV": 0.87, "below_conduction_band_eV": 4.36}], "capture_of_a_carrier": {"charge_before": 1, "captures": "electron", "zero_phonon_line_eV": 4.36, "relaxation_energy_eV": 0.63, "mean_phonon_energy_meV": 70, "huang_rhys_factor": 9.0, "classical_barrier_to_nonradiative_capture_eV": 5.51, "emission_peak_if_radiative_eV": 3.73, "emission_width_at_300_K_eV": 0.53}}}, "DD-RSH-CAM": {"method": {"name": "DD-RSH-CAM supercell at one k-point, with the atoms relaxed from where r²SCAN left them after a search in PBEsol, and corrected for its size, with r²SCAN's changes of energy in a larger supercell of 128 atoms", "program": "Our DFT code, after the semilocal runs in VASP 6.6.1, with our own scripts for the search, the relaxations and the size correction", "known_error": "As it's run here, against 16 measured levels of s and p elements on a site (13 in Si or Ge), this method was 0.10 eV off on average, or 10% of the gap (42% at worst), and mostly too high, where guessing mid-gap is 31% off. That passed our mark. It gave no value for 2 more. The tests of the method as it's run here weren't blind: the calculation, and our rules for which values count, were refined after results on those cases had been seen, though nothing was fitted to them. Localised holes have come out over 1 eV too deep, which for Li in MgO is over 150% of the measured depth."}, "values": {"host_band_gap_eV": 5.99, "stable_charges": [6, 1, 0], "further_charges_may_be_stable": true, "transition_levels": [{"charges": "+6/+1", "above_valence_band_eV": 0.89, "below_conduction_band_eV": 5.1}, {"charges": "+1/0", "above_valence_band_eV": 1.38, "below_conduction_band_eV": 4.6}], "capture_of_a_carrier": {"charge_before": 1, "captures": "electron", "zero_phonon_line_eV": 4.6, "relaxation_energy_eV": 0.69, "mean_phonon_energy_meV": 69, "huang_rhys_factor": 9.9, "classical_barrier_to_nonradiative_capture_eV": 5.56, "emission_peak_if_radiative_eV": 3.92, "emission_width_at_300_K_eV": 0.55}}}}, "formation_energy_from_the_elements_in_mid_gap": {"about": "The guest comes from its element at 0 K, and any atom that it replaces returns to its own, so no compound limits their chemical potentials. The Fermi level is in the middle of HSE06's gap, and each method has its own lowest charge there. The elements have r²SCAN's structures and magnetic orders in each method, but for weak moments and moves worth under 0.05 eV, and any change that r²SCAN found in a larger supercell is added in each. Unless it's noted otherwise, the r²SCAN and rev-vdW-DF2 values are VASP's, shifted by our DFT code's difference from it on single points in r²SCAN. The HSE06 value comes from the same code and supercells as its levels, with no dispersion forces. The rev-vdW-DF2 value comes from single points in VASP on r²SCAN's structures and spins, at each charge within 0.5 eV of the lowest in r²SCAN. HSE06's and rev-vdW-DF2's formation energies haven't been checked against measurements.", "r²SCAN": {"program": "VASP, shifted towards our DFT code", "charge": 0, "energy_eV": 4.23}, "HSE06": {"program": "our DFT code", "charge": 0, "energy_eV": 3.96, "by_charge_with_fermi_level_at_valence_band_top_eV": {"+6": 1.48, "+1": 3.09, "0": 3.96}}, "rev-vdW-DF2": {"program": "VASP, shifted towards our DFT code", "charge": 0, "energy_eV": 4.25}, "agreement": {"on_the_sign": "they agree", "spread_eV": 0.29, "spread_as_percent_of_the_mean_size": 7}}, "explaining_quantities": {"about": "These are for the first supercell, and the charges that came out stable, except those whose energy is only an estimate. Each functional relaxes from the last one's structure, and stops once it's predicted to gain under 8 meV more (16 in r²SCAN, after its first step), so distances may be a few hundredths of an Å off its own minimum, or still the last one's. One k-point can split bonds that should be equal, by as much as 6% for a soft centre in a narrow gap, and so a splitting of that size doesn't show a real distortion. A guest's move off its site may be false too. Orbitals are Kohn–Sham ones at the supercell's one k-point, which misses the band edges, and count from that functional's own valence-band top with no correction for the cell's charge, so they aren't transition levels. The nearest atoms needn't all be bonded.", "host_band_edges_on_r²SCAN's_structure_with_the_mean_potentials_aligned": {"r²SCAN": {"valence_band_top_eV": 0.0, "conduction_band_bottom_eV": 4.48}, "HSE06": {"valence_band_top_eV": -0.63, "conduction_band_bottom_eV": 4.59}}, "host_static_permittivity_in_r²SCAN_principal_values": [8.0, 8.0, 9.3], "r²SCAN": {"moments_and_shares": "within VASP's atomic spheres", "nearest_atoms_of_the_replaced_atom_Å": {"Al": [1.89, 1.89, 1.89], "Ga": [1.95]}, "by_charge": {"+6": {"nearest_atoms_Å": {"N": [1.74, 1.74], "Al": [2.51]}, "guest_off_its_site_Å": 1.65, "largest_move_of_a_host_atom_Å": 1.72, "the_cell's_moment_μB": 0, "highest_filled_orbital": {"eV": -0.14, "percent_on_the_guest": 1}, "lowest_empty_orbital": {"eV": 3.66, "percent_on_the_guest": 19}}, "+1": {"nearest_atoms_Å": {"Al": [2.21, 2.21, 2.21], "Ga": [2.31]}, "guest_off_its_site_Å": 0.03, "largest_move_of_a_host_atom_Å": 0.38, "percent_of_the_trapped_carrier_on_the_guest": 35}, "0": {"nearest_atoms_Å": {"Al": [2.17, 2.17, 2.18], "Ga": [2.18]}, "guest_off_its_site_Å": 0.04, "largest_move_of_a_host_atom_Å": 0.28, "the_cell's_moment_μB": 0, "highest_filled_orbital": {"eV": 0.43, "percent_on_the_guest": 26}, "lowest_empty_orbital": {"eV": 5.41, "percent_on_the_guest": 1}}}}, "HSE06": {"moments_and_shares": "Hirshfeld's and Voronoi's, in our DFT code", "nearest_atoms_of_the_replaced_atom_Å": {"Al": [1.89, 1.89, 1.89], "Ga": [1.95]}, "by_charge": {"+6": {"nearest_atoms_Å": {"N": [1.73, 1.74], "Al": [2.51]}, "guest_off_its_site_Å": 1.64, "largest_move_of_a_host_atom_Å": 1.72, "the_cell's_moment_μB": 0, "highest_filled_orbital": {"eV": -0.14, "percent_on_the_guest": 4}, "lowest_empty_orbital": {"eV": 4.42, "percent_on_the_guest": 13}}, "+1": {"nearest_atoms_Å": {"Al": [2.21, 2.21, 2.21], "Ga": [2.34]}, "guest_off_its_site_Å": 0.0, "largest_move_of_a_host_atom_Å": 0.4, "the_cell's_moment_μB": 1, "moment_on_the_guest_μB": 0.39, "highest_filled_orbital": {"eV": 0.3, "percent_on_the_guest": 32}, "lowest_empty_orbital": {"eV": 1.52, "percent_on_the_guest": 39}}, "0": {"nearest_atoms_Å": {"Al": [2.18, 2.18, 2.19], "Ga": [2.2]}, "guest_off_its_site_Å": 0.04, "largest_move_of_a_host_atom_Å": 0.29, "the_cell's_moment_μB": 0, "highest_filled_orbital": {"eV": 0.55, "percent_on_the_guest": 32}, "lowest_empty_orbital": {"eV": 6.16, "percent_on_the_guest": 1}}}}, "DD-RSH-CAM": {"moments_and_shares": "Hirshfeld's and Voronoi's, in our DFT code", "nearest_atoms_of_the_replaced_atom_Å": {"Al": [1.89, 1.89, 1.89], "Ga": [1.95]}, "by_charge": {"+6": {"nearest_atoms_Å": {"N": [1.73, 1.73], "Al": [2.5]}, "guest_off_its_site_Å": 1.65, "largest_move_of_a_host_atom_Å": 1.73, "the_cell's_moment_μB": 0, "highest_filled_orbital": {"eV": -0.1, "percent_on_the_guest": 22}, "lowest_empty_orbital": {"eV": 5.36, "percent_on_the_guest": 12}}, "+1": {"nearest_atoms_Å": {"Al": [2.21, 2.21, 2.22], "Ga": [2.37]}, "guest_off_its_site_Å": 0.0, "largest_move_of_a_host_atom_Å": 0.42, "the_cell's_moment_μB": 1, "moment_on_the_guest_μB": 0.42, "highest_filled_orbital": {"eV": 0.37, "percent_on_the_guest": 33}, "lowest_empty_orbital": {"eV": 2.47, "percent_on_the_guest": 41}}, "0": {"nearest_atoms_Å": {"Al": [2.19, 2.19, 2.19], "Ga": [2.21]}, "guest_off_its_site_Å": 0.04, "largest_move_of_a_host_atom_Å": 0.3, "the_cell's_moment_μB": 0, "highest_filled_orbital": {"eV": 0.65, "percent_on_the_guest": 34}, "lowest_empty_orbital": {"eV": 7.0, "percent_on_the_guest": 1}}}}}, "structure": {"host": {"relaxed_in": "r²SCAN", "relaxed_by": "our DFT code", "cell": {"a": 10.019, "b": 6.231, "c": 7.364, "beta": 132.87}, "sites": [["Ga", "2a", 0, 0, 0], ["Al", "2a", 0.0854, 0, 0.6667], ["Al", "2a", 0.5012, 0, 0.0005], ["Al", "2a", 0.5827, 0, 0.666], ["Al", "4b", 0.2511, 0.2502, 0.5008], ["Al", "4b", 0.3348, 0.2494, 0.1681], ["N", "2a", 0.3109, 0, 0.0007], ["N", "2a", 0.3929, 0, 0.6667], ["N", "2a", 0.8052, 0, 1], ["N", "2a", 0.8928, 0, 0.6602], ["N", "4b", 0.0613, 0.2506, 0.5008], ["N", "4b", 0.1471, 0.2548, 0.1709]], "starting_structure": "an ordered model of a disordered alloy, made by putting other elements into a structure from the Materials Project or the Crystallography Open Database and relaxing it with the learned potential PET-OMat"}, "defect_in_r²SCAN": {"supercell_vectors_Å": [[-5.009, -6.231, -5.396], [5.009, -6.231, 5.396], [-5.01, -6.231, 5.398]], "the_16_nearest_atoms_from_the_guest_by_charge_Å": {"+6": [["N", 1.71, 0.0, -0.17], ["N", -0.41, -1.34, -1.02], ["N", -0.4, 1.35, -1.03], ["Al", -1.95, -0.01, -1.57], ["Al", 1.72, 1.64, -1.13], ["Al", 1.73, -1.64, -1.13], ["Ga", 2.22, 0.0, 1.68], ["Al", -0.92, 3.11, -0.17], ["Al", -0.92, -3.11, -0.17], ["N", -3.28, 0.0, -0.28], ["Al", -0.96, 1.76, 2.61], ["Al", -0.96, -1.77, 2.61], ["Al", -0.77, 1.61, -3.02], ["Al", -0.77, -1.61, -3.02], ["N", -0.28, 3.13, 1.61], ["N", -0.28, -3.13, 1.61]], "+1": [["Al", -0.65, -1.82, 1.06], ["Al", -0.64, 1.82, 1.07], ["Al", -0.66, 0.0, -2.11], ["Ga", 2.31, 0.0, 0.0], ["Al", -3.05, 0.0, 0.01], ["N", -2.5, 1.55, 0.95], ["N", -2.5, -1.55, 0.95], ["N", -2.52, 0.0, -1.83], ["N", 0.03, -3.19, 0.01], ["N", 0.03, 3.19, 0.01], ["N", 0.04, -1.59, -2.78], ["N", 0.04, 1.59, -2.77], ["N", 2.59, -1.62, 0.95], ["N", 2.59, 1.62, 0.95], ["N", 2.6, 0.0, -1.88], ["N", 0.03, -1.61, 2.78]], "0": [["Al", -0.68, -1.78, 1.05], ["Al", -0.68, 1.78, 1.05], ["Ga", 2.18, 0.0, 0.01], ["Al", -0.69, 0.0, -2.07], ["Al", -3.03, 0.0, 0.02], ["N", -2.54, -1.58, 0.96], ["N", -2.54, 1.58, 0.96], ["N", -2.57, 0.0, -1.85], ["N", 0.01, -3.18, 0.02], ["N", 0.01, 3.18, 0.02], ["N", 0.02, -1.58, -2.77], ["N", 0.02, 1.58, -2.77], ["N", 0.02, 1.61, 2.77], ["N", 0.02, -1.61, 2.77], ["N", 2.61, 1.62, 0.96], ["N", 2.61, -1.62, 0.96]]}}}, "notes": {"on all the methods": ["Charges from +6 to −2 were calculated, in a supercell of 64 atoms whose images lie 9.6 Å apart. There, at one mean-value k-point, away from Γ, VASP relaxed 281 defect structures with PBEsol, and then, with r²SCAN, the best at each charge that the defect held. A relaxation stops, often at its first step in the second functional, once it is predicted to gain under 4 meV more in the first or 8 meV in the second (16 after its first step), and that gain is counted. One that runs out of steps may have up to 50 meV left. The size correction (after Kumagai and Oba) uses a static permittivity of 8.0 to 9.3 by axis. Of the structures in PBEsol, 40 began from random distortions on the reported site, at charges of +6, +3, +2, +1, 0 and −1. Where PBEsol left other forms near the best there, the lowest few were relaxed in r²SCAN too. Last, twelve in PBEsol began from the best structure of a nearby charge. That stage found no clearly lower state that is counted. Each of three sites of N had its own search through the charges. The numbers here are for the site N3, on which the defect costs least in r²SCAN, to within 0.1 eV, in mid-gap. Of the six sites that N has, only three were calculated.", "The levels on the other sites are only for information, and are from r²SCAN's energies in the first supercell, counted from HSE06's valence-band top. On N6 it costs as much in mid-gap, and has (+6/+2) at 0.48 eV; (+2/+1) at 0.54 eV; (+1/0) at 1.07 eV. On N5 it costs 0.21 eV more in mid-gap, and has (+6/+2) at 0.44 eV; (+2/+1) unsettled at 0.45 eV; (+1/0) at 1.03 eV.", "No charge more positive than +6 was calculated, though it may reach one, so a level may be missing, and the formation energy too high.", "An electron that might trap itself beside it wasn't sought.", "Only the nearest neighbours are listed, so longer bonds may be left out.", "An element's sites are numbered in the order in which the structure lists them.", "Every value leaves out spin–orbit coupling, which in r²SCAN hardly changes the host's gap.", "The host was relaxed with its symmetry kept. On a coarser k-mesh that both codes took, VASP's gap with the supercell's PAW files differs from our DFT code's in HSE06 by −0.008 eV (−0.2%), and in DD-RSH-CAM by −0.045 eV (−0.7%). The conduction-band bottom is set by our DFT code's gap, so depths below it from VASP's cells would change by as much against VASP's own.", "DD-RSH-CAM's share of exact exchange comes from the electronic permittivity in r²SCAN, and wasn't made self-consistent. Fitted to the screening in the random-phase approximation on r²SCAN's bands, its inverse range is 1.44 Å⁻¹.", "The search can still miss a lower structure. In 91 settled defects of a random sample, twelve further random starting structures at each charge that they held lowered the least energy at some Fermi level by over 0.1 eV in 11, in r²SCAN's first supercell. The median of those falls was 0.4 eV (17% of the gap), and the largest 1.9 eV. Counting unstable charges too, 27 of 424 states fell by over 0.1 eV. This record's values include no such further random structures.", "To scale any error here, 0.1 eV is 1.9% of this crystal's gap in HSE06. The tests and other runs of ours that the methods' notes cite mostly used earlier builds of the programs."], "on r²SCAN": ["Aligned by the mean electrostatic potential, HSE06's valence-band top lies 0.63 eV below r²SCAN's, and its conduction-band bottom 0.11 eV above r²SCAN's, whose gap is 4.48 eV with the supercell's settings. Unless it is said below, a deep level stays put while those edges move, so its depth changes by that edge's shift.", "With r²SCAN, VASP also relaxed the states that are stable or nearly so in a larger supercell, of 128 atoms whose images lie 11.8 Å apart, and corrected them likewise. That changed their energies by +0.60 eV at +6, +0.53 eV at +5, −0.09 eV at +4, −0.04 eV at +3, +0.05 eV at +2, −0.04 eV at +1, −0.07 eV at +1 with the hole trapped and +0.01 eV at 0. The results include those changes, while the structures and the relaxation that follows a capture are the first cell's. Any other charge takes the change of the nearest one that was repeated without a trapped carrier. Counting from the valence-band top, the first cell alone gave (+6/+1) unsettled at 0.40 eV; (+1/0) at 1.01 eV.", "The level (+6/+1) isn't settled, since if the localised hole comes out too deep, it comes out too near the valence band. The crossing (+6/0) doesn't depend on that, and lies 0.40 eV above the valence-band top. At the level (+1/0) the hole is localised on and around one P (one with 3 Al and 1 Ga neighbours). Its energy is taken from the orbital that it empties, in the distorted cell with that orbital filled, since r²SCAN would spread it out, and moves with the valence-band top from r²SCAN to HSE06. No negative state was found to be stable in the gap (though the crossing (0/−1) lies only 0.31 eV inside the conduction band).", "At a charge of 0, it has 3 Al at 2.18 Å and 1 Ga at 2.18 Å, where N had 3 Al at 1.89 Å and 1 Ga at 1.95 Å. At a charge of +6, it has 3 N at 1.73 Å, where N had 3 Al at 1.89 Å and 1 Ga at 1.95 Å (of which 1 Ga is now 2.78 Å away and 3 Al are now 2.51 to 3.30 Å away), and lies 1.6 Å off the site, and one Al atom has moved 1.7 Å away from the defect's site. At a charge of +1 the defect has the localised hole. 35% of its orbital is on one P, with 15% on one Ga and 23% in all on three N nearby. The P's 3 bonds to Al, of 2.18 Å, lengthen by 0.03 Å, and its bond to Ga, of 2.18 Å, lengthens by 0.13 Å.", "At a charge of +4 it or the atoms near it can rearrange, but the best such structure that was found misses being stable by 0.47 eV where it comes nearest: it has 2 N at 1.75 to 1.85 Å, where N had 3 Al at 1.89 Å and 1 Ga at 1.95 Å (of which 1 Ga is now 2.58 Å away and 3 Al are now 2.18 to 3.23 Å away), and lies 1.2 Å off the site, and one Ga atom has moved 0.8 Å away from the defect's site.", "These energies put the crystal 2 meV per atom above its competing phases of other formulas, which is within the functional's error, so it is taken as level with them, which narrows the chemical potentials' range or fixes them.", "The following capture's numbers are only for information, and aren't settled, since the carrier is loosely trapped, and in an earlier test in GaN such a one's emission came out 0.8 eV too low, or 23% of its gap. At a charge of +1 the defect can capture an electron from the conduction-band bottom, which frees 4.14 eV. The atoms then move, by 1.2 amu^½ Å in mass-weighted distance, and give 0.58 eV to phonons, so the emission peaks at 3.56 eV. Of that relaxation, 0.23 eV is the correction for the cell's size, mostly for the ions' polarisation beyond it. The motion and its forces are only those within the cell. By the forces that set off that motion, the phonons' mean energy is 72 meV, and so the Huang–Rhys factor is 8.1. That makes the band 0.48 eV wide at half its height in the cold, and 0.51 eV at 300 K. The two states' parabolas cross 5.5 eV up, which is the classical barrier to capture without light. Any error in HSE06's gap passes into these energies.", "At a charge of +6 the correction for the cell's size is 7.6 eV. It takes the charge as a point, and hasn't been tested here at so high a charge, so what rests on that state is less sure than usual.", "These numbers aren't settled, and are only for information. Counted from the valence-band top, the runs put the level (+6/+1) at 0.27 eV.", "With the Fermi level at the valence-band top, the formation energy is 15.53 eV at a charge of −2. By these runs that charge is never stable, and in a larger cell the defect may not keep it.", "N₂ is taken as no richer than at 1000 K and 1 bar, and all else is at 0 K.", "The size correction reaches 7.6 eV in the first supercell, so the energy at a charge of +6, +5, +4 and +3 is less sure. In GaN, two holes that spread as far over their neighbours as this one still came out about 0.2 eV too deep, or 6% of its gap, in the larger supercell. HSE06 often makes so wide a gap too narrow, by a few tenths of an eV or, in the widest, by over 2 eV, so levels may lie further from one edge or both than is given, and one just inside the true gap may be missed. The edges' error also passes into the formation energies of charged states, and of those with a shallow or localised carrier.", "The chemical potentials rest on energies at 0 K in r²SCAN, by our DFT code, of the elements, the host and any competing phases, each relaxed within its symmetry and searched for lower magnetic states in small cells. Those phases were picked from lists of known and predicted crystals by earlier calculations and learned potentials' estimates, so one may have been missed. Unmeasured cells that seem to be only the host with a little of the guest weren't counted.", "The formation energy depends only on the difference between the two chemical potentials, and other pairs may give the same."], "on HSE06": ["Our DFT code then relaxed the perfect cell and eleven of the defect's structures in HSE06, on the same lattice. The perfect cell's atoms moved by up to 0.01 Å, which gained 0.01 eV, and the defect's structures were given the same moves beforehand. The valence-band top and the gap of 5.23 eV are HSE06's by our DFT code for the crystal's own cell, whose atoms were relaxed likewise, but on a k-mesh and with its symmetry kept. That hardly changed the gap.", "At each structure's end our DFT code searched for a lower electronic state, with the net spin free. The atoms were held in that search, so it can miss a state that is lower only once they have moved. For the states that count it found none more than 0.03 eV lower.", "With r²SCAN, VASP also relaxed the states that are stable or nearly so in a larger supercell, of 128 atoms whose images lie 11.8 Å apart, and corrected them likewise. That changed their energies by +0.60 eV at +6, +0.53 eV at +5, −0.09 eV at +4, −0.04 eV at +3, +0.05 eV at +2, −0.07 eV at +1 and +0.01 eV at 0. HSE06 wasn't run in that cell, and its energies at those charges are given the same changes. Any other charge takes the change of the nearest one that was repeated without a trapped carrier. Where its own hole is spread and not trapped, that state takes the change of the one without it.", "As the Fermi level rises through the gap, the defect's charge goes from +6 to +1, then 0. (+6/+1) lies 0.32 eV above the valence-band top and 4.91 eV below the conduction-band bottom. It takes more than one electron at once (negative U), and there the charge +5 lies 0.92 eV higher, +4 lies 0.40 eV higher, +3 lies 0.26 eV higher and +2 lies 0.32 eV higher. (+1/0) lies 0.87 eV above the valence-band top and 4.36 eV below the conduction-band bottom. No negative state was found to be stable in the gap (though the crossing (0/−1) lies only 0.30 eV inside the conduction band).", "Counting from the valence-band top, the study from r²SCAN's energies, in the same gap, has (+6/+1) unsettled at 0.27 eV; (+1/0) at 1.09 eV. That study's energy at a charge of +1 isn't plain r²SCAN's, whose self-interaction tends to spread a carrier. The trapped hole's energy is taken from its orbital, as calculated in the same structure without that carrier.", "At a charge of 0, it has 3 Al at 2.18 Å and 1 Ga at 2.20 Å, where N had 3 Al at 1.89 Å and 1 Ga at 1.95 Å. At a charge of +1, with one unpaired electron and 38% of the atoms' spin on one P, it has 3 Al at 2.21 Å and 1 Ga at 2.34 Å, where N had 3 Al at 1.89 Å and 1 Ga at 1.95 Å. At a charge of +6, it has 3 N at 1.73 Å, where N had 3 Al at 1.89 Å and 1 Ga at 1.95 Å (of which 1 Ga is now 2.79 Å away and 3 Al are now 2.51 to 3.30 Å away), and lies 1.6 Å off the site, and one Al atom has moved 1.7 Å away from the defect's site.", "At a charge of +4 it can rearrange, but the best such structure that was found misses being stable by 0.40 eV where it comes nearest: it has 2 N at 1.74 to 1.84 Å, where N had 3 Al at 1.89 Å and 1 Ga at 1.95 Å (of which 1 Ga is now 2.59 Å away and 3 Al are now 2.17 to 3.24 Å away), and lies 1.2 Å off the site, and one Ga atom has moved 0.8 Å away from the defect's site.", "The defect's own relaxation in HSE06 gained 0.01 eV at +6, 0.02 eV at +5, 0.01 eV at +4, 0.02 eV at +3, 0.03 eV at +2, 0.02 eV at +1, 0.02 eV at 0, 0.02 eV at −1 and 0.02 eV at −2. With self-interaction taken out, the study in r²SCAN traps a hole 1.09 eV from the valence-band top, at a charge of +1. Methods can differ by half an eV or more on such a carrier, even on one structure.", "At a charge of +1 the defect can capture an electron from the conduction-band bottom, which frees 4.36 eV. The atoms then move, by 1.2 amu^½ Å in mass-weighted distance, and give 0.63 eV to phonons, so the emission peaks at 3.73 eV. Of that relaxation, 0.23 eV is the correction for the cell's size, mostly for the ions' polarisation beyond it. The motion and its forces are only those within the cell. By the forces that set off that motion, the phonons' mean energy is 70 meV, and so the Huang–Rhys factor is 9.0. That makes the band 0.50 eV wide at half its height in the cold, and 0.53 eV at 300 K. The two states' parabolas cross 5.5 eV up, which is the classical barrier to capture without light. Any error in HSE06's gap passes into these energies. Stiff modes rule the phonons' mean energy, so the Huang–Rhys factor is a lower bound. This hybrid's light, as it's calculated here, wasn't checked against measurement.", "At a charge of +6 the correction for the cell's size is 6.3 eV. It takes the charge as a point, and hasn't been tested here at so high a charge, so what rests on that state is less sure than usual.", "HSE06 often makes so wide a gap too narrow, by a few tenths of an eV or, in the widest, by over 2 eV, so levels may lie further from one edge or both than is given, and one just inside the true gap may be missed."], "on DD-RSH-CAM": ["Our DFT code then relaxed the perfect cell and eleven of the defect's structures in DD-RSH-CAM, on the same lattice. The perfect cell's atoms moved by up to 0.01 Å, which gained 0.00 eV, and the defect's structures were given the same moves beforehand. The valence-band top and the gap of 5.99 eV are DD-RSH-CAM's by our DFT code for the crystal's own cell, whose atoms were relaxed likewise, but on a k-mesh and with its symmetry kept. That hardly changed the gap. DD-RSH-CAM's share of exact exchange falls from 100% at short range to 23% at long range, which is the inverse of the crystal's electronic permittivity, and is half way between at 0.3 Å.", "At each structure's end our DFT code searched for a lower electronic state, with the net spin free. The atoms were held in that search, so it can miss a state that is lower only once they have moved. For the states that count it found none more than 0.03 eV lower.", "With r²SCAN, VASP also relaxed the states that are stable or nearly so in a larger supercell, of 128 atoms whose images lie 11.8 Å apart, and corrected them likewise. That changed their energies by +0.60 eV at +6, +0.53 eV at +5, −0.09 eV at +4, −0.04 eV at +3, +0.05 eV at +2, −0.07 eV at +1 and +0.01 eV at 0. DD-RSH-CAM wasn't run in that cell, and its energies at those charges are given the same changes. Any other charge takes the change of the nearest one that was repeated without a trapped carrier. Where its own hole is spread and not trapped, that state takes the change of the one without it.", "As the Fermi level rises through the gap, the defect's charge goes from +6 to +1, then 0. (+6/+1) lies 0.89 eV above the valence-band top and 5.10 eV below the conduction-band bottom. It takes more than one electron at once (negative U), and there the charge +5 lies 0.98 eV higher, +4 lies 0.29 eV higher, +3 lies 0.27 eV higher and +2 lies 0.40 eV higher. (+1/0) lies 1.38 eV above the valence-band top and 4.60 eV below the conduction-band bottom. No negative state was found to be stable in the gap (though the crossing (0/−1) lies only 0.14 eV inside the conduction band).", "Counting from the valence-band top, the study from r²SCAN's energies, in HSE06's gap of 5.2 eV, has (+6/+1) unsettled at 0.27 eV; (+1/0) at 1.09 eV. That puts (+1/0) 4.14 eV below HSE06's conduction-band bottom. That study's energy at a charge of +1 isn't plain r²SCAN's, whose self-interaction tends to spread a carrier. The trapped hole's energy is taken from its orbital, as calculated in the same structure without that carrier.", "At a charge of 0, it has 3 Al at 2.19 Å and 1 Ga at 2.21 Å, where N had 3 Al at 1.89 Å and 1 Ga at 1.95 Å. At a charge of +1, with one unpaired electron and 41% of the atoms' spin on one P, it has 3 Al at 2.21 Å and 1 Ga at 2.37 Å, where N had 3 Al at 1.89 Å and 1 Ga at 1.95 Å. At a charge of +6, it has 3 N at 1.72 Å, where N had 3 Al at 1.89 Å and 1 Ga at 1.95 Å (of which 1 Ga is now 2.79 Å away and 3 Al are now 2.50 to 3.33 Å away), and lies 1.7 Å off the site, and one Al atom has moved 1.7 Å away from the defect's site.", "At a charge of +4 it can rearrange, but the best such structure that was found misses being stable by 0.29 eV where it comes nearest: it has 2 N at 1.73 to 1.82 Å, where N had 3 Al at 1.89 Å and 1 Ga at 1.95 Å (of which 1 Ga is now 2.60 Å away and 3 Al are now 2.17 to 3.28 Å away), and lies 1.2 Å off the site, and one Ga atom has moved 0.8 Å away from the defect's site.", "The defect's own relaxation in DD-RSH-CAM gained 0.03 eV at +6, 0.04 eV at +5, 0.03 eV at +4, 0.03 eV at +3, 0.07 eV at +2, 0.04 eV at +1, 0.03 eV at 0, 0.03 eV at −1 and 0.03 eV at −2. With self-interaction taken out, the study in r²SCAN traps a hole 1.09 eV from the valence-band top, at a charge of +1. Methods can differ by half an eV or more on such a carrier, even on one structure.", "At a charge of +1 the defect can capture an electron from the conduction-band bottom, which frees 4.60 eV. The atoms then move, by 1.3 amu^½ Å in mass-weighted distance, and give 0.69 eV to phonons, so the emission peaks at 3.92 eV. Of that relaxation, 0.23 eV is the correction for the cell's size, mostly for the ions' polarisation beyond it. The motion and its forces are only those within the cell. By the forces that set off that motion, the phonons' mean energy is 69 meV, and so the Huang–Rhys factor is 9.9. That makes the band 0.51 eV wide at half its height in the cold, and 0.55 eV at 300 K. The two states' parabolas cross 5.6 eV up, which is the classical barrier to capture without light. Any error in DD-RSH-CAM's gap passes into these energies. Stiff modes rule the phonons' mean energy, so the Huang–Rhys factor is a lower bound. This hybrid's light, as it's calculated here, wasn't checked against measurement.", "At a charge of +6 the correction for the cell's size is 6.4 eV. It takes the charge as a point, and hasn't been tested here at so high a charge, so what rests on that state is less sure than usual."]}, "run_times": ["HSE06 single point, with a search for lower states, in our DFT code, 2 runs (64 atoms): 42 to 99 s each on 8 vCPUs (AMD EPYC).", "HSE06 relaxation, with a search for lower states, in our DFT code, 12 runs (64 atoms): 53 to 818 s each on 8 vCPUs (AMD EPYC, Intel Xeon).", "HSE06 band edges of the host in our DFT code (16 atoms): 16 s on 16 vCPUs (AMD EPYC).", "HSE06 relaxation of the host's own cell in our DFT code (16 atoms): 155 s on 8 vCPUs (Intel Xeon).", "HSE06 band edges of the host in our DFT code (16 atoms): 84 s on 8 vCPUs (Intel Xeon).", "DD-RSH-CAM single point, with a search for lower states, in our DFT code, 2 runs (64 atoms): 56 to 124 s each on 8 vCPUs (AMD EPYC).", "DD-RSH-CAM relaxation, with a search for lower states, in our DFT code, 12 runs (64 atoms): 70 to 910 s each on 8 vCPUs (AMD EPYC, Intel Xeon).", "DD-RSH-CAM band edges of the host in our DFT code (16 atoms): 28 s on 16 vCPUs (AMD EPYC).", "DD-RSH-CAM relaxation of the host's own cell in our DFT code (16 atoms): 94 s on 8 vCPUs (AMD EPYC).", "DD-RSH-CAM band edges of the host in our DFT code (16 atoms): 79 s on 8 vCPUs (AMD EPYC).", "HSE06 single point of a reference in our DFT code, 2 runs (2 to 4 atoms): 8 to 54 s each on 8 vCPUs (AMD EPYC, Intel Xeon).", "r²SCAN single point, with a search for lower states, in our DFT code, 4 runs (64 atoms): 20 to 94 s each on 8 vCPUs (AMD EPYC, Intel Xeon).", "r²SCAN single point of a reference in our DFT code, 2 runs (2 to 4 atoms): 3 to 4 s each on 8 vCPUs (AMD EPYC)."]}